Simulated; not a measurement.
{"subject": "A step of wet etching: the Sn–O bond of SnF₃–OSn(OH)₃, attacked in water by HF, with 3 further water molecules", "context": "The cluster is a free molecule that stands for one site of SnO₂, with no lattice to hold it. A metal starts with at most four neighbours here, fewer than it has in many solids, and so may react far more easily than its film. Its levels include its uptake of water, which is taken to be fast, so they aren't like for like with a nonmetal's. It can take up only the case's own few waters, which it shares with any second metal, so it may still have too few. The etchant is met in dilute HF. Clusters and etchants are crossed systematically, so this needn't be a workable etch, and one step's rate isn't a film's etch rate.", "cluster_smiles": "[OH][Sn]([OH])([OH])[O:2][Sn:1]([F])([F])[F]", "etchant_smiles": "[FH:3]", "numbered_atoms": "1 is the centre, 2 leaves it, and 3 or an atom like it attacks. Protons on N, O, S and halogens are free to move, so the names are of the starting forms.", "total_charge": 0, "method": {"search": "A learned potential (OrbMol-v2), with a correction for the solvent that we fitted to DFT, searched at random for the complexes, intermediates and saddles, with protons passing directly or by way of the other molecules. It kept only paths on which the named etchant breaks the named bond, though a water may bind the centre too, and which leave the cluster's other bonds whole. So an attack by another of the molecules, on another bond or on a capping group may be faster. It also left out structures with a further bridge to a metal, which can be much lower. Most of that search ran on a quicker network that we taught to copy the potential, which then refined the lowest. A second search tried more of the waters on each metal, and other ways of sharing them and their protons, at the minima and saddles of the likelier paths, and a third did so again at those that then seemed to decide the barrier. DFT converged those that seemed clearly lower, and ωB97M-V chose among them. B3LYP-D4 binds each of a metal's ligands about 10 kJ/mol more weakly than ωB97M-V. That, and its liking for H₃O⁺, were then allowed for in choosing those forms, the paths and the side wells. All structures are closed shells, so no path by way of radicals, or of the solid's own electrons and holes, was searched.", "structures_and_vibrations": "B3LYP-D4 in PySCF, in a C-PCM continuum of water with SMD's radii (but at least 2 Å for metals), then converged the lowest candidates, followed each saddle downhill to both its ends by relaxations in short steps, and gave the vibrations, by differences of its forces. Its basis is def2-SVP on H to F, and def2-TZVP on heavier atoms without the main groups' f functions, with diffuse functions on N, chalcogens and halogens. Every structure, vibration and energy here is from DFT or beyond. ", "energies": "Final energies are single points by PySCF, in the def2-TZVPD basis with density fitting, in SMD's continuum of water at 25 °C, with SMD18's radii for Br and I and at least 2 Å for each metal. Elements past Kr have def2's scalar-relativistic core potentials, and there is no other relativity, no spin–orbit coupling and no counterpoise correction. The second continuum is C-PCM, with 1.2 times the van der Waals radii (1.32 Å for H, and at least 2.4 Å for metals) and no surface tensions. The values in a vacuum are on the same structures. There most ions with two or more negative charges don't bind their last electrons, which only the basis holds in. CCSD(T) is a composite estimate of its basis limit in a vacuum, with ωB97M-V's solvation energy added: Hartree–Fock in quadruple zeta, MP2's correlation extrapolated from triple and quadruple zeta (both by PySCF), and Psi4's DLPNO-CCSD(T) less its local MP2 in triple zeta, with its normal cut-offs, but for a tight one on pairs and looser ones on triples. The bases are jun-cc-pV(n+d)Z for H, B to F and Al to Cl, cc-pwCVnZ for the d block, and aug-cc-pwCVnZ less its highest diffuse shell for the heavier p block, with core potentials from Cu on. The d block's outer cores and the heavier p block's d shells are correlated, and other cores are frozen. On 14 small reactions of ours, the local approximation was 0.014 eV (0.6% of their mean size) from canonical CCSD(T) on average, and at most 0.04 eV (3%), and bound every complex a little too weakly.", "charges_and_bond_orders": "Charges, Wiberg's bond orders (both in intrinsic atomic orbitals) and frontier levels are ωB97M-V's in SMD. Atoms are numbered by their lines in that point's own structure, and angles are in degrees.", "free_energies": "A free energy adds to each method's energy the zero-point and thermal terms of a rigid rotor and harmonic oscillator, with Grimme's free-rotor entropy for soft modes, at 1 mol/L. Each state is the lowest arrangement that was found for it, with no symmetry number or entropy of conformers, so values are for one bond. Changes of conformer and of hydrogen bonds, the moves of protons away from an intermediate's centre or within the reactants' and products' complexes, and a metal's uptake of water are all taken to be fast.", "barriers_and_rates": "The barrier is the largest rise in free energy along the path, from the separate reactants, their complex, or any intermediate that is reached before that rise's top. B3LYP-D4, with estimated thermal terms, judges which minima off the path are so reached. But where such a minimum seemed deep enough to raise the barrier, and its way in lay within about 30 kJ/mol of that top, ωB97M-V at 25 °C settles it for all methods. Every method's barrier is along the path that is lowest by ωB97M-V, which needn't be its own lowest. Rates are Eyring's, with no tunnelling or recrossing. The continuum is that of pure water at 25 °C at every temperature, which is a rough stand-in for a hot or concentrated bath, and its own entropy is counted in the energy. Bringing molecules together costs a gas's entropy here, so a barrier from the separate reactants probably grows too fast with temperature, by roughly 15 kJ/mol in 100 K, and these rates give no reliable activation energy."}, "known_errors": "These calculations missed their check against measurements, in every method. On 31 measured rates of molecules in water, ωB97M-V's barriers are 13 kJ/mol (17%) off on average, which is over a hundredfold in rate. It orders 49 of 53 clearly different pairs of molecules' rates rightly, but its differences are about as far off as the measured ones are large. Against 19 etch rates of Si, Ge and their compounds, each taken as one site's barrier, it's 27 kJ/mol (30%) off, and orders only 16 of 21 clear pairs rightly, so it doesn't predict selectivities. Its 22 activation energies are 30 kJ/mol (51%) too low on average. No molecule tested an oxidation, fluoride's attack on Si, or any bond of Si or Ge but Si–O, and nothing tested HfO₂, ZrO₂, a low-k film or any III–V compound but AlN. For metals, ωB97M-V's barriers are 15 kJ/mol (29%) too low on average for eight exchanges on dissolved Al and Ga. Against nine etch rates of metals' oxides they are 44 (54%) too low, and order only 8 of 14 clear pairs rightly. In our own tests, three new searches in place of the one, with an earlier and less thorough way of following them up, moved 102 barriers by 4 kJ/mol (6%) on average, 13 of them by over 10, and by at most 26. Converging and vibrating the structures again in a triple-zeta basis on every atom moved 21 smaller cases' barriers by 1.2 kJ/mol (1.4%) on average, and by at most 4. The forces leave out the grid's response. Adding it, on a finer grid, moved 34 structures' free energies by 0.3 kJ/mol on average (0.4% of a typical barrier), and by at most 3.", "separate_reactants": {"about": "The zero of every level is the cluster alone at 1 mol/L, and the etchant together with its waters at 1 mol/L, each in the continuum. Its metal has taken up no more water there, so the other levels include any that it then binds.", "cluster": {"centre": "Sn6", "centre's_charge": 2.23, "centre's_neighbours": [{"atoms": "Sn6–O5", "group": "O(Sn), which leaves", "length_ang": 1.921, "bond_order": 0.82, "charge": -1.0, "hydrogen_bonds_accepted": 0}, {"atoms": "Sn6–F7", "group": "F", "length_ang": 1.934, "bond_order": 0.6, "charge": -0.6, "hydrogen_bonds_accepted": 0, "angle_from_the_leaving_atom": 111}, {"atoms": "Sn6–F8", "group": "F", "length_ang": 1.937, "bond_order": 0.59, "charge": -0.61, "hydrogen_bonds_accepted": 0, "angle_from_the_leaving_atom": 116}, {"atoms": "Sn6–F9", "group": "F", "length_ang": 1.938, "bond_order": 0.59, "charge": -0.61, "hydrogen_bonds_accepted": 0, "angle_from_the_leaving_atom": 116}], "highest_filled_eV": -11.684, "lowest_empty_eV": -1.224, "imaginary_modes_counted_as_real_per_cm": ["17i"]}, "etchant_with_its_waters": {"molecules": "HF + 3 H₂O", "highest_filled_eV": -11.694}}, "mechanism": "binding first: the metal takes a new group, beside its waters or in place of one, and the bond breaks afterwards", "lowest_path_found": [{"point": "the reactants' complex", "molecules": "Sn₂H₉O₇F₃ + HF", "free_energy_at_25_C_kJ_per_mol": {"ωB97M-V": -139.6, "PBE0-D3(BJ)": -126.3, "r²SCAN-D4": -147.9, "LC-ωPBE-D3(BJ)": -138.8, "ωB97M-V in C-PCM": -150.8}, "energy_without_thermal_terms_by_ωB97M-V_kJ_per_mol": -215.9, "centre": "Sn6", "centre's_charge": 2.12, "centre's_neighbours": [{"atoms": "Sn6–O5", "group": "OH(Sn), which leaves", "length_ang": 2.076, "bond_order": 0.46, "charge": -0.85, "hydrogen_bonds_accepted": 0}, {"atoms": "Sn6–F7", "group": "F", "length_ang": 1.98, "bond_order": 0.51, "charge": -0.66, "hydrogen_bonds_accepted": 0, "angle_from_the_leaving_atom": 93}, {"atoms": "Sn6–F8", "group": "F", "length_ang": 1.976, "bond_order": 0.51, "charge": -0.66, "hydrogen_bonds_accepted": 0, "angle_from_the_leaving_atom": 172}, {"atoms": "Sn6–F9", "group": "F", "length_ang": 1.978, "bond_order": 0.51, "charge": -0.66, "hydrogen_bonds_accepted": 0, "angle_from_the_leaving_atom": 92}, {"atoms": "Sn6–O11", "group": "OH₂", "length_ang": 2.149, "bond_order": 0.38, "charge": -0.72, "hydrogen_bonds_accepted": 0, "angle_from_the_leaving_atom": 87}, {"atoms": "Sn6–O12", "group": "OH₂", "length_ang": 2.145, "bond_order": 0.38, "charge": -0.72, "hydrogen_bonds_accepted": 0, "angle_from_the_leaving_atom": 86}]}, {"point": "saddle 1", "what": "Between the two ends of its descents, Sn6–F10 forms and H23 moves from F10 to O3.", "unstable_mode_per_cm": "52i", "that_mode_mostly_changes": ["Sn6–F10"], "free_energy_at_25_C_kJ_per_mol": {"ωB97M-V": -104.0, "PBE0-D3(BJ)": -85.5, "r²SCAN-D4": -109.4, "LC-ωPBE-D3(BJ)": -99.7, "ωB97M-V in C-PCM": -114.1}, "energy_without_thermal_terms_by_ωB97M-V_kJ_per_mol": -177.5, "centre": "Sn6", "centre's_charge": 2.14, "centre's_neighbours": [{"atoms": "Sn6–O5", "group": "OH(Sn), which leaves", "length_ang": 2.084, "bond_order": 0.45, "charge": -0.85, "hydrogen_bonds_accepted": 0}, {"atoms": "Sn6–F7", "group": "F", "length_ang": 1.986, "bond_order": 0.51, "charge": -0.65, "hydrogen_bonds_accepted": 0, "angle_from_the_leaving_atom": 179}, {"atoms": "Sn6–F8", "group": "F", "length_ang": 1.958, "bond_order": 0.54, "charge": -0.63, "hydrogen_bonds_accepted": 0, "angle_from_the_leaving_atom": 89}, {"atoms": "Sn6–F9", "group": "F", "length_ang": 1.961, "bond_order": 0.54, "charge": -0.64, "hydrogen_bonds_accepted": 0, "angle_from_the_leaving_atom": 89}, {"atoms": "Sn6–F10", "group": "FH", "length_ang": 3.48, "bond_order": 0, "charge": -0.58, "hydrogen_bonds_accepted": 0, "angle_from_the_leaving_atom": 88}, {"atoms": "Sn6–O11", "group": "OH", "length_ang": 1.99, "bond_order": 0.64, "charge": -0.86, "hydrogen_bonds_accepted": 1, "angle_from_the_leaving_atom": 87}], "other_changing_bonds": [{"atoms": "O3–H23", "length_ang": 1.424, "bond_order": 0.25}, {"atoms": "F10–H23", "length_ang": 1.007, "bond_order": 0.56}]}, {"point": "intermediate 1", "what": "an intermediate with the bond whole, and a new group other than water on the metal", "molecules": "Sn₂H₁₀O₇F₄", "free_energy_at_25_C_kJ_per_mol": {"ωB97M-V": -181.8, "PBE0-D3(BJ)": -156.8, "r²SCAN-D4": -189.5, "LC-ωPBE-D3(BJ)": -175.2, "ωB97M-V in C-PCM": -191.5}, "energy_without_thermal_terms_by_ωB97M-V_kJ_per_mol": -266.9, "centre": "Sn6", "centre's_charge": 2.13, "centre's_neighbours": [{"atoms": "Sn6–O5", "group": "OH(Sn), which leaves", "length_ang": 2.094, "bond_order": 0.44, "charge": -0.85, "hydrogen_bonds_accepted": 0}, {"atoms": "Sn6–F7", "group": "F", "length_ang": 1.987, "bond_order": 0.49, "charge": -0.67, "hydrogen_bonds_accepted": 0, "angle_from_the_leaving_atom": 90}, {"atoms": "Sn6–F8", "group": "F", "length_ang": 2.021, "bond_order": 0.43, "charge": -0.63, "hydrogen_bonds_accepted": 1, "angle_from_the_leaving_atom": 87}, {"atoms": "Sn6–F9", "group": "F", "length_ang": 1.982, "bond_order": 0.5, "charge": -0.66, "hydrogen_bonds_accepted": 0, "angle_from_the_leaving_atom": 175}, {"atoms": "Sn6–F10", "group": "F", "length_ang": 1.984, "bond_order": 0.5, "charge": -0.66, "hydrogen_bonds_accepted": 0, "angle_from_the_leaving_atom": 91}, {"atoms": "Sn6–O11", "group": "OH₂", "length_ang": 2.136, "bond_order": 0.39, "charge": -0.73, "hydrogen_bonds_accepted": 0, "angle_from_the_leaving_atom": 87}]}, {"point": "saddle 2", "what": "Between the two ends of its descents, Sn6–O5 breaks.", "unstable_mode_per_cm": "51i", "that_mode_mostly_changes": ["O5–Sn6"], "free_energy_at_25_C_kJ_per_mol": {"ωB97M-V": -112.5, "PBE0-D3(BJ)": -91.5, "r²SCAN-D4": -118.8, "LC-ωPBE-D3(BJ)": -104.7, "ωB97M-V in C-PCM": -117.4}, "energy_without_thermal_terms_by_ωB97M-V_kJ_per_mol": -194.4, "centre": "Sn6", "centre's_charge": 2.17, "centre's_neighbours": [{"atoms": "Sn6–O5", "group": "OH(Sn), which leaves", "length_ang": 3.465, "bond_order": 0, "charge": -0.93, "hydrogen_bonds_accepted": 0}, {"atoms": "Sn6–F7", "group": "F", "length_ang": 2.013, "bond_order": 0.45, "charge": -0.62, "hydrogen_bonds_accepted": 1, "angle_from_the_leaving_atom": 83}, {"atoms": "Sn6–F8", "group": "F", "length_ang": 1.956, "bond_order": 0.55, "charge": -0.63, "hydrogen_bonds_accepted": 0, "angle_from_the_leaving_atom": 166}, {"atoms": "Sn6–F9", "group": "F", "length_ang": 1.982, "bond_order": 0.51, "charge": -0.65, "hydrogen_bonds_accepted": 0, "angle_from_the_leaving_atom": 94}, {"atoms": "Sn6–F10", "group": "F", "length_ang": 1.967, "bond_order": 0.52, "charge": -0.62, "hydrogen_bonds_accepted": 1, "angle_from_the_leaving_atom": 56}, {"atoms": "Sn6–O11", "group": "OH", "length_ang": 1.988, "bond_order": 0.65, "charge": -0.86, "hydrogen_bonds_accepted": 1, "angle_from_the_leaving_atom": 73}]}, {"point": "the products' complex", "molecules": "SnH₄O₂F₄ + SnH₆O₅", "free_energy_at_25_C_kJ_per_mol": {"ωB97M-V": -148.3, "PBE0-D3(BJ)": -133.7, "r²SCAN-D4": -159.5, "LC-ωPBE-D3(BJ)": -145.6, "ωB97M-V in C-PCM": -152.0}, "energy_without_thermal_terms_by_ωB97M-V_kJ_per_mol": -232.3, "centre": "Sn6", "centre's_charge": 2.15, "centre's_neighbours": [{"atoms": "Sn6–O5", "group": "OH(Sn), which leaves", "length_ang": 4.115, "bond_order": 0, "charge": -0.86, "hydrogen_bonds_accepted": 1}, {"atoms": "Sn6–F7", "group": "F", "length_ang": 1.979, "bond_order": 0.5, "charge": -0.66, "hydrogen_bonds_accepted": 0}, {"atoms": "Sn6–F8", "group": "F", "length_ang": 2.01, "bond_order": 0.44, "charge": -0.62, "hydrogen_bonds_accepted": 1}, {"atoms": "Sn6–F9", "group": "F", "length_ang": 1.978, "bond_order": 0.51, "charge": -0.66, "hydrogen_bonds_accepted": 0}, {"atoms": "Sn6–F10", "group": "F", "length_ang": 1.98, "bond_order": 0.51, "charge": -0.66, "hydrogen_bonds_accepted": 0}, {"atoms": "Sn6–O11", "group": "OH₂", "length_ang": 2.127, "bond_order": 0.39, "charge": -0.72, "hydrogen_bonds_accepted": 0}, {"atoms": "Sn6–O13", "group": "OH₂", "length_ang": 2.123, "bond_order": 0.4, "charge": -0.72, "hydrogen_bonds_accepted": 0}]}], "barrier": {"at_25_C_kJ_per_mol": {"ωB97M-V": 69.2, "PBE0-D3(BJ)": 65.3, "r²SCAN-D4": 70.6, "LC-ωPBE-D3(BJ)": 70.5, "ωB97M-V in C-PCM": 74.1}, "range_over_the_methods_kJ_per_mol": 8.8, "that_range_as_percent_of_ωB97M-V's_barrier": 13, "by_ωB97M-V_it_runs": "from intermediate 1 to saddle 2", "its_parts_by_ωB97M-V_kJ_per_mol": {"energy_in_a_vacuum": 28.3, "the_continuum": 44.2, "zero_point_energy": -2.2, "thermal_enthalpy": 0.0, "minus_T_times_entropy": -1.1}, "the_same_rise_by_the_structures'_B3LYP-D4_kJ_per_mol": 71.4}, "rates": [{"celsius": 25, "barrier_by_ωB97M-V_kJ_per_mol": 69.2, "log10_of_the_rate_per_second_with_1_mol_per_L_of_etchant": {"ωB97M-V": 0.7, "PBE0-D3(BJ)": 1.4, "r²SCAN-D4": 0.4, "LC-ωPBE-D3(BJ)": 0.4, "ωB97M-V in C-PCM": -0.2}}, {"celsius": 80, "barrier_by_ωB97M-V_kJ_per_mol": 69.4, "log10_of_the_rate_per_second_with_1_mol_per_L_of_etchant": {"ωB97M-V": 2.6, "PBE0-D3(BJ)": 3.2, "r²SCAN-D4": 2.4, "LC-ωPBE-D3(BJ)": 2.4, "ωB97M-V in C-PCM": 1.9}}], "other_minima": [{"point": "intermediate 2", "what": "an intermediate with the bond whole, and a new group other than water on the metal", "molecules": "Sn₂H₁₀O₇F₄", "free_energy_at_25_C_kJ_per_mol": {"ωB97M-V": -161.3, "PBE0-D3(BJ)": -134.9, "r²SCAN-D4": -168.5, "LC-ωPBE-D3(BJ)": -153.0, "ωB97M-V in C-PCM": -172.4}, "energy_without_thermal_terms_by_ωB97M-V_kJ_per_mol": -246.8, "centre": "Sn6", "centre's_charge": 2.08, "centre's_neighbours": [{"atoms": "Sn6–O5", "group": "O(Sn), which leaves", "length_ang": 1.996, "bond_order": 0.62, "charge": -1.05, "hydrogen_bonds_accepted": 0}, {"atoms": "Sn6–F7", "group": "F", "length_ang": 1.997, "bond_order": 0.48, "charge": -0.68, "hydrogen_bonds_accepted": 0, "angle_from_the_leaving_atom": 94}, {"atoms": "Sn6–F8", "group": "F", "length_ang": 2.055, "bond_order": 0.39, "charge": -0.64, "hydrogen_bonds_accepted": 1, "angle_from_the_leaving_atom": 92}, {"atoms": "Sn6–F9", "group": "F", "length_ang": 2.001, "bond_order": 0.47, "charge": -0.68, "hydrogen_bonds_accepted": 0, "angle_from_the_leaving_atom": 92}, {"atoms": "Sn6–F10", "group": "F", "length_ang": 1.995, "bond_order": 0.48, "charge": -0.67, "hydrogen_bonds_accepted": 0, "angle_from_the_leaving_atom": 175}, {"atoms": "Sn6–O11", "group": "OH₂", "length_ang": 2.193, "bond_order": 0.34, "charge": -0.73, "hydrogen_bonds_accepted": 0, "angle_from_the_leaving_atom": 91}]}], "ways_into_side_wells": [{"from": "intermediate 1", "to": "intermediate 2", "point": "saddle 3", "what": "Between the two ends of its descents, H17 moves from O5 to O13 and H22 moves from O13 to O4.", "unstable_mode_per_cm": "186i", "that_mode_mostly_changes": ["O4–H22", "O5–H17", "O13–H22"], "free_energy_at_25_C_kJ_per_mol": {"ωB97M-V": -121.0, "PBE0-D3(BJ)": -108.2, "r²SCAN-D4": -138.4, "LC-ωPBE-D3(BJ)": -117.6, "ωB97M-V in C-PCM": -128.5}, "energy_without_thermal_terms_by_ωB97M-V_kJ_per_mol": -208.1, "centre": "Sn6", "centre's_charge": 2.1, "centre's_neighbours": [{"atoms": "Sn6–O5", "group": "O(Sn), which leaves", "length_ang": 2.023, "bond_order": 0.56, "charge": -1.0, "hydrogen_bonds_accepted": 1}, {"atoms": "Sn6–F7", "group": "F", "length_ang": 2.039, "bond_order": 0.41, "charge": -0.63, "hydrogen_bonds_accepted": 1, "angle_from_the_leaving_atom": 92}, {"atoms": "Sn6–F8", "group": "F", "length_ang": 1.99, "bond_order": 0.49, "charge": -0.67, "hydrogen_bonds_accepted": 0, "angle_from_the_leaving_atom": 94}, {"atoms": "Sn6–F9", "group": "F", "length_ang": 1.99, "bond_order": 0.49, "charge": -0.67, "hydrogen_bonds_accepted": 0, "angle_from_the_leaving_atom": 174}, {"atoms": "Sn6–F10", "group": "F", "length_ang": 1.993, "bond_order": 0.48, "charge": -0.67, "hydrogen_bonds_accepted": 0, "angle_from_the_leaving_atom": 91}, {"atoms": "Sn6–O11", "group": "OH₂", "length_ang": 2.196, "bond_order": 0.34, "charge": -0.72, "hydrogen_bonds_accepted": 0, "angle_from_the_leaving_atom": 89}], "other_changing_bonds": [{"atoms": "O4–H22", "length_ang": 1.366, "bond_order": 0.29}, {"atoms": "O5–H17", "length_ang": 1.549, "bond_order": 0.18}, {"atoms": "O13–H17", "length_ang": 1.035, "bond_order": 0.64}, {"atoms": "O13–H22", "length_ang": 1.1, "bond_order": 0.54}]}], "net_reaction": {"about": "That bond's reaction with the neutral reagent, between separate molecules in the continuum with no explicit water, each at 1 mol/L but for water, which is pure. Against eight measured equilibria, ωB97M-V's net reactions are 28 kJ/mol (109%) too favourable for the four in which HF replaces a borate's OH, and 6 (47%) off on average for the rest. Against the NBS tables (Wagman et al., J. Phys. Chem. Ref. Data 11, Suppl. 2, 1982), ωB97M-V in SMD hydrates a lone HF 14 kJ/mol (43%) too weakly, and a water 4 kJ/mol (16%) too strongly, which by itself makes the side with HF too high.", "smiles": "F + [OH][Sn]([OH])([OH])[O][Sn]([F])([F])[F] >> [F][Sn]([F])([F])[F] + [OH][Sn]([OH])([OH])[OH]", "free_energy_at_25_C_kJ_per_mol": {"ωB97M-V": -8.6, "PBE0-D3(BJ)": -7.3, "r²SCAN-D4": -11.1, "LC-ωPBE-D3(BJ)": -8.9, "CCSD(T)": -3.3, "ωB97M-V in C-PCM": -2.0}, "energy_without_thermal_terms_by_ωB97M-V_kJ_per_mol": 4.5}, "other_saddles_or_held_points": {"about": "These are the structures' own B3LYP-D4 energies, with no thermal terms, above the reactants' complex. None is on the paths above.", "list": [{"between": ["intermediate 1", "a side reaction's product"], "is_a_saddle": true, "energy_kJ_per_mol": 31.7, "changing_bonds_ang": ["Sn–O 2.51", "O–H 1.25", "O–H 1.18"]}, {"between": ["the products' complex", "an intermediate with the bond whole, and a new group other than water on the metal"], "is_a_saddle": true, "energy_kJ_per_mol": 43.9, "changing_bonds_ang": ["O–Sn 3.16"]}, {"between": ["the reactants' complex", "intermediate 2"], "is_a_saddle": true, "energy_kJ_per_mol": 54.5, "changing_bonds_ang": ["O–H 1.42", "Sn–F 3.30", "F–H 1.01"]}]}, "starts_in_the_search": 11437, "series": ["MF₃–OM(OH)₃, in which what changes is the element M", "SnF₃–OSn(OH)₃ with each etchant"], "structures_ang": {"the separate cluster": ["O 1.405 0.342 2.378", "Sn 0.069 -0.420 1.141", "O -1.552 -0.878 2.164", "O 0.621 -1.930 -0.001", "O -0.396 0.989 -0.194", "Sn -0.381 1.027 -2.115", "F -0.782 2.805 -2.762", "F -1.673 -0.108 -3.007", "F 1.302 0.576 -2.963", "H 2.211 0.614 1.904", "H -1.670 -0.295 2.935", "H 0.848 -2.720 0.520"], "the reactants' complex": ["O -0.632 1.235 1.100", "Sn -1.269 0.126 -0.454", "O -1.833 0.907 -2.189", "O -3.116 -0.138 0.399", "O 0.733 0.440 -1.192", "Sn 2.619 0.030 -0.426", "F 3.232 -0.794 -2.119", "F 4.277 -0.446 0.538", "F 3.275 1.829 -0.922", "F -4.181 1.659 1.652", "O 1.802 -1.846 0.228", "O 1.872 0.834 1.417", "O -0.689 -1.800 -0.337", "H -1.244 1.215 1.855", "H -2.798 1.026 -2.210", "H -3.754 -0.572 -0.191", "H 0.759 0.956 -2.016", "H 0.799 -1.953 0.021", "H 2.264 -2.637 -0.100", "H 2.069 0.310 2.213", "H 0.861 1.026 1.414", "H -1.301 -2.331 0.199", "H -3.744 0.925 1.122"], "saddle 1": ["O -2.561 -1.096 1.468", "Sn -0.461 -0.999 0.707", "O -1.334 -0.555 -1.076", "O 0.163 -1.205 2.598", "O 1.459 -0.415 -0.014", "Sn 2.137 1.069 -1.312", "F 2.757 2.470 -2.574", "F 1.568 -0.030 -2.829", "F 3.978 0.621 -0.807", "F -1.175 1.563 -2.259", "O 1.130 2.361 -0.182", "O -0.342 -2.947 0.237", "O -0.768 1.146 1.114", "H -3.205 -1.496 0.856", "H -1.219 -1.278 -1.715", "H -2.668 -1.555 2.321", "H -1.654 1.474 0.883", "H 2.178 -0.963 0.348", "H -0.100 1.730 0.629", "H 0.991 3.217 -0.622", "H 0.037 -3.462 0.968", "H 0.313 -0.343 3.017", "H -1.226 0.693 -1.755"], "intermediate 1": ["O -1.611 -0.737 0.313", "Sn -0.108 -0.947 -1.049", "O 1.239 -1.813 0.457", "O -0.799 -2.743 -1.623", "O 0.567 0.930 -0.261", "Sn 0.793 1.785 1.638", "F -0.188 3.401 1.027", "F 1.647 0.046 2.215", "F 0.921 2.472 3.492", "F 2.557 2.540 1.132", "O -1.044 0.837 2.177", "O 1.306 -0.841 -2.465", "O -1.419 0.270 -2.376", "H -1.978 -1.595 0.581", "H 0.914 -2.637 0.859", "H -1.362 0.159 1.444", "H -2.375 0.169 -2.224", "H 0.835 1.544 -0.966", "H -1.274 0.151 -3.332", "H -1.779 1.447 2.364", "H 1.944 -0.130 -2.292", "H -0.236 -3.124 -2.316", "H 1.450 -1.185 1.205"], "saddle 2": ["O -0.458 -1.840 0.217", "Sn -1.255 0.106 0.787", "O -2.014 2.208 1.022", "O -0.988 0.750 -1.326", "O 0.583 0.799 1.142", "Sn 2.806 -0.246 -1.301", "F 1.171 -0.186 -2.474", "F 3.928 -0.448 -2.890", "F 4.388 -0.175 -0.108", "F 2.423 1.637 -0.883", "O 2.047 -1.887 -0.475", "O -3.066 -0.389 0.090", "O -1.635 -0.439 2.688", "H -0.967 -2.309 -0.465", "H -2.962 2.282 1.232", "H -1.758 0.556 -1.888", "H -0.912 -0.176 3.279", "H 0.923 1.392 0.450", "H 0.517 -1.865 -0.061", "H 2.597 -2.216 0.257", "H -3.636 -0.682 0.819", "H -0.190 0.387 -1.798", "H -1.543 2.741 1.687"], "the products' complex": ["O -1.421 0.851 1.339", "Sn -0.342 2.002 -0.210", "O -1.648 3.396 0.346", "O 1.230 1.339 0.862", "O -0.977 0.548 -1.455", "Sn 0.573 -2.662 0.602", "F 1.620 -3.678 -0.737", "F -0.410 -1.463 1.880", "F 1.703 -3.295 2.097", "F -0.765 -4.103 0.831", "O -0.623 -1.908 -0.986", "O 0.808 3.062 -1.484", "O 1.900 -1.039 0.268", "H -1.056 -0.056 1.537", "H -1.486 4.217 -0.148", "H 2.015 1.893 0.712", "H -0.706 0.722 -2.372", "H 1.621 -0.072 0.521", "H -0.744 -0.886 -1.140", "H 0.283 3.710 -1.981", "H -2.377 0.748 1.198", "H 2.302 -1.005 -0.617", "H -1.501 -2.321 -1.063"], "intermediate 2": ["O 1.836 -0.853 0.114", "Sn 0.467 0.139 -1.034", "O 0.140 -1.656 -2.293", "O 1.668 0.871 -2.447", "O -1.101 -0.440 0.001", "Sn -1.435 -0.524 1.967", "F -3.289 0.206 1.836", "F -0.681 1.367 2.243", "F -2.080 -2.414 1.852", "F -1.581 -0.626 3.954", "O 0.590 -1.295 2.304", "O 0.573 2.022 0.101", "O -1.064 1.150 -2.318", "H 2.706 -0.422 0.139", "H 0.238 -1.537 -3.254", "H 1.038 -0.942 3.091", "H -0.798 1.998 -2.716", "H 0.134 1.905 0.996", "H -1.912 1.309 -1.867", "H 1.204 -1.134 1.498", "H 1.470 2.366 0.256", "H 2.589 0.620 -2.270", "H -0.712 -2.108 -2.151"], "saddle 3": ["O 0.748 -2.102 0.105", "Sn -0.046 -0.811 -1.211", "O -0.856 -1.242 -2.966", "O 1.793 -0.176 -1.932", "O -0.234 0.867 -0.151", "Sn -0.656 1.127 1.811", "F -2.245 -0.145 1.699", "F -1.844 2.691 1.494", "F -0.972 1.186 3.775", "F 0.953 2.280 2.047", "O 0.594 -0.618 2.278", "O -2.039 -1.485 -0.487", "O 1.707 2.132 -1.176", "H 0.218 -2.911 0.203", "H -0.242 -1.034 -3.691", "H 1.934 -0.352 -2.877", "H 0.878 1.831 -0.633", "H 0.692 -1.288 1.526", "H 0.327 -1.112 3.072", "H -2.773 -1.316 -1.104", "H -2.266 -1.027 0.372", "H 1.921 1.146 -1.613", "H 2.410 2.357 -0.540"]}, "run_times": ["search by a learned potential (OrbMol-v2) plus a model of solvation, 6 runs (11 to 23 atoms): 78 to 1,116 s each on 16 vCPUs (AMD EPYC, Intel Xeon).", "convergence of saddles, with the descents to their ends, by B3LYP-D4 in C-PCM water, in PySCF, 9 runs (23 atoms): 691 to 2,521 s each on 8 vCPUs (AMD EPYC, Intel Xeon).", "relaxation of the lowest candidates by B3LYP-D4 in C-PCM water, in PySCF, 5 runs (12 to 23 atoms): 407 to 643 s each on 8 vCPUs (AMD EPYC, Intel Xeon).", "vibrations by B3LYP-D4 in C-PCM water, in PySCF, 8 runs (12 to 23 atoms): 161 to 1,143 s each on 16 vCPUs (AMD EPYC, Intel Xeon).", "def2-TZVPD single points in PySCF, in four functionals in SMD water, and in ωB97M-V also in C-PCM and a vacuum, 7 runs (23 atoms): 534 to 812 s each on 8 vCPUs (AMD EPYC, Intel Xeon).", "relaxation of the lowest candidates by B3LYP-D4 in C-PCM water, in PySCF, 8 runs (2 to 11 atoms): 12 to 117 s each on 4 vCPUs (AMD EPYC, Intel Xeon).", "vibrations by B3LYP-D4 in C-PCM water, in PySCF, 5 runs (2 to 11 atoms): 7 to 149 s each on 4 vCPUs (AMD EPYC, Intel Xeon).", "def2-TZVPD single points in PySCF, in four functionals in SMD water, and in ωB97M-V also in C-PCM and a vacuum, 6 runs (2 to 12 atoms): 11 to 264 s each on 4 vCPUs (AMD EPYC, Intel Xeon).", "search by a learned potential (OrbMol-v2) plus a model of solvation, 3 runs (2 to 9 atoms): 11 to 143 s each on 4 vCPUs (AMD EPYC)."]}